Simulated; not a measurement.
{"formula": "BaSrTi2O6", "space_group": "I4mm", "property": "core-level shift in X-ray photoemission", "of": {"line": "Ba 3d", "reference": "barium, in space group 229"}, "method": {"name": "r²SCAN without spin–orbit coupling, with a core electron taken out of one atom in a supercell of 80 atoms, and the valence electrons relaxed (ΔSCF). Our own script subtracts the reference crystal's result", "program": "VASP 6.6.1, with our DFT code and pydefect 0.10.1 for a charged supercell's images", "known_error": "In our tests on 16 lines of oxides with a gap, 11 shifts were 0.4 to 1.5 eV above the measured ones, by 1.1 on average, and the others, which were Ti's and those of the narrow-gap Bi₂O₂Se, were up to 0.8 below them."}, "notes": ["The hole leaves the supercell charged. The screening part includes a correction of +0.38 eV for its periodic images, with the electrons' permittivity of 5.2 to 5.7 that our DFT code gives in r²SCAN.", "Counted from the valence band's top, as the known error's measurements of such crystals are too, a shift tells as much of that top as of the atom's charge. Counted from the Fermi level, as most spectra are, the line would lie higher by up to that top's real distance from the conduction band. The top is r²SCAN's, whose error differs between kinds of state, so a small shift between two crystals with unlike tops may be the functional's.", "A positive shift is a higher binding energy than the reference's. The initial-state part is from the level's depth in the ground state, and the screening part is positive where the hole is screened less well than in the reference. Satellites, vibrations and surfaces are left out.", "The level's depth is from the crystal's own cell, and the screening part from two runs of the supercell with the same settings, with the hole and without. There the hole's atom is a species of its own, and the others may have softer PAW files.", "The reference was calculated at its measured structure.", "The remaining notes are on the crystal's structure and ground state.", "The gap in r²SCAN is typically 20 to 30% too narrow, by our tests."], "structure": {"cell": {"a": 5.574, "c": 8.021}, "sites": [["Ba", "2a", 0, 0, 0], ["Sr", "2a", 0, 0, 0.4944], ["Ti", "4b", 0, 0.5, 0.2428], ["O", "4b", 0, 0.5, 0.0125], ["O", "8c", 0.2489, 0.2489, 0.2593]], "relaxed_in": "r²SCAN", "starting_structure": "an ordered model of a disordered alloy, made by putting other elements into a structure from the Materials Project or the Crystallography Open Database and relaxing it with the learned potential PET-OMat"}, "values": {"binding_energy_from_the_valence_band_top_eV": 777.03, "binding_energy_shift_eV": -3.47, "initial_state_part_eV": -5.2, "screening_part_eV": 1.73, "counted_from": "the valence band's top", "reference_counted_from": "the Fermi level"}, "ground_state": {"method": "r²SCAN", "program": "our DFT code", "energy_above_hull_meV_per_atom": 10, "magnetic_order": "none"}, "run_times": {"this_property": ["Our DFT code, r²SCAN DFPT permittivity and Born charges with their ground state (10 atoms, 144 k-points, further k-points of its own for the field's response): 14 s on 16 vCPUs (AMD EPYC).", "pydefect, image-charge correction: 2 s on 4 vCPUs (AMD EPYC).", "Its runs, timed or not, include those on its reference."]}}